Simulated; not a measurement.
{"molecule": "Co(EtCp)F", "what": "The cross section and rate for the ionisation of (ethylcyclopentadienyl)fluorocobalt by electrons, with its polarisability, in the gas", "formula": "C7H9CoF", "ligands": {"EtCp": "ethylcyclopentadienyl"}, "about": "Each species is calculated as one molecule in vacuum, in its lowest form found. Molecules are chosen to fill series, and some have never been made.", "series": ["The ions of M(EtCp)F, in the gas", "The ions of CoFX, in the gas", "The ions of Co(EtCp)X, in the gas", "The ions of Co(EtCp)₂₋ₙFₙ, in the gas"], "method": {"structure": "The lowest form found of the neutral, a quartet, from starts that the learned potential OrbMol-v2 proposed. It was relaxed in ωB97X-D3(BJ), in PySCF.", "cross_section": "The binary-encounter-Bethe (BEB) model of Kim and Rudd (Phys. Rev. A 50, 3954), a formula with no fitted constant, on the binding and kinetic energies of Hartree–Fock orbitals from PySCF 2.15.1. Those are in def2-TZVP. The level with the largest share (96%) of the orbital that ωB97X-D3(BJ)'s ion lacks is moved to ωB97M-V's vertical ionisation energy, as is any that lies above that, and the others keep Hartree–Fock's energies, which are often too deep. The rates depend strongly on those levels, so they're rougher than the peak. It's the total over all the ions that a collision gives, but leaves out excitation followed by autoionisation. Orbitals of like energies are listed together. Atoms beyond Ne have that basis uncontracted, and SBKJC core potentials, after Huo and Kim (Chem. Phys. Lett. 319, 576). Ionisation from those cores is left out.", "on_G₀W₀'s_levels": "The same sum, on ωB97X-D3(BJ)'s orbitals in that basis, with their binding energies from PySCF's G₀W₀ (density-fitted, by analytic continuation), and with no level moved. Each estimates a band of the photoelectron spectrum, without spin–orbit coupling, though beyond about 20 eV a real band often breaks up into satellites. Levels that DFT puts deeper than 40 eV only keep DFT's energies, and are marked so. A level's make-up is Löwdin's, in the free atoms' orbitals. Each spin has levels of its own, which only roughly stand for the ion's multiplets.", "dipole_and_polarisability": "ωB97M-V without its VV10 term, in PySCF, with all electrons in x2c-TZVPPall and diffuse functions. The polarisability is the electronic part alone, from the dipole in small static fields."}, "checks_against_measurements": ["On 1 measured peak cross section of a transition metal's compound, BEB on Hartree–Fock's levels is off by 0.30 Å² (2.0%), but that is too few to judge. BEB on G₀W₀'s levels is off by 9.7%.", "The rates, and the cross sections away from the peak, aren't checked.", "On 23 measured first photoelectron bands of transition metals' compounds (mostly closed shells), G₀W₀ is off by a mean of 0.25 eV (2.6%) and at most 0.7 eV, which passes the limit of 5% that was set beforehand. Their deeper levels aren't checked.", "On 16 measured polarisabilities (of hydrides, halides, three metallocenes and OsO4), ωB97M-V is off by a mean of 0.31 Å³ (3.6%), which passes the limit of 6% that was set beforehand, as do its trends. It had no case like this one, so this counts as unchecked."], "doubts": ["Some of these results are doubtful; see the notes after them."], "vertical_ionisation_energy_eV": {"ωB97M-V": 8.38, "PBE0-D3(BJ)": 8.3, "r²SCAN-D4": 8.07, "B2GP-PLYP-D3(BJ)": 8.5}, "Hartree–Fock_orbitals_[binding_eV,kinetic_eV,electrons]": [[8.7, 38.4, 1, "moved to the ionisation energy"], [9.0, 37.6, 1], [9.3, 33.9, 1], [9.6, 31.5, 1], [13.2, 32.3, 1], [13.2, 37.7, 1], [13.2, 144.0, 1], [13.5, 36.5, 1], [13.5, 41.1, 1], [13.9, 36.0, 2], [14.3, 103.0, 2], [14.6, 88.8, 1], [14.7, 36.4, 1], [14.7, 75.2, 2], [14.9, 45.6, 2], [15.1, 36.4, 2], [15.3, 40.0, 2], [15.4, 34.5, 1], [15.5, 172.6, 1], [16.1, 31.9, 1], [16.1, 39.8, 1], [16.7, 70.1, 1], [16.9, 26.7, 1], [16.9, 58.2, 1], [18.2, 117.4, 1], [18.3, 207.6, 1], [18.9, 35.9, 1], [19.0, 123.7, 1], [19.8, 152.8, 1], [20.0, 33.7, 1], [20.1, 191.8, 2], [20.4, 96.3, 1], [20.7, 36.5, 1], [20.8, 49.0, 1], [23.2, 37.0, 2], [26.3, 41.2, 3], [26.7, 43.5, 1], [28.8, 36.7, 2], [32.5, 37.9, 2], [39.4, 105.3, 2], [77.4, 113.8, 3], [87.4, 116.3, 3], [121.4, 60.0, 1], [129.8, 60.9, 1], [305.9, 435.9, 14], [712.3, 1013.4, 2]], "BEB_cross_section_Å²": {"10 eV": 0.31, "12 eV": 0.955, "15 eV": 2.12, "20 eV": 5.6, "30 eV": 11.3, "50 eV": 16.6, "70 eV": 18.2, "100 eV": 18.2, "200 eV": 15.3, "500 eV": 9.44, "1000 eV": 5.87}, "its_peak": {"eV": 84, "Å²": 18.4}, "BEB_rate_coefficient_for_Maxwellian_electrons_m³_per_s": {"kT = 2 eV": {"value": 4.9e-16, "with_the_methods'_highest_and_lowest_ionisation_energies": [4.8e-16, 5.2e-16]}, "kT = 3 eV": {"value": 3.5e-15, "with_the_methods'_highest_and_lowest_ionisation_energies": [3.4e-15, 3.6e-15]}, "kT = 5 eV": {"value": 2.1e-14, "with_the_methods'_highest_and_lowest_ionisation_energies": [2.1e-14, 2.2e-14]}, "kT = 10 eV": {"value": 1.1e-13, "with_the_methods'_highest_and_lowest_ionisation_energies": [1.1e-13, 1.2e-13]}}, "on_G₀W₀'s_levels": {"G₀W₀_levels_[binding_eV,kinetic_eV,electrons,make-up]": [[8.5, 59.1, 1, "84% C 2p"], [8.7, 61.7, 1, "86% C 2p"], [9.2, 55.9, 1, "75% C 2p"], [9.3, 162.6, 1, "65% Co 3d"], [9.6, 44.6, 1, "85% C 2p"], [10.4, 192.1, 1, "86% Co 3d"], [11.0, 151.6, 1, "48% Co 3d, 40% F 2p"], [12.0, 104.8, 2, "67% F 2p"], [12.4, 38.2, 1, "57% C 2p, 38% H 1s"], [12.4, 44.0, 1, "47% C 2p, 32% H 1s"], [12.6, 76.2, 2, "64% F 2p"], [12.6, 179.7, 1, "78% Co 3d"], [12.7, 47.0, 2, "57% C 2p, 22% H 1s"], [12.9, 58.9, 1, "68% C 2p"], [13.0, 43.7, 1, "67% C 2p"], [13.4, 109.7, 1, "36% Co 3d, 34% C 2p"], [13.5, 52.0, 1, "68% C 2p"], [13.5, 72.1, 1, "47% F 2p, 33% C 2p"], [13.5, 88.3, 1, "44% C 2p, 25% Co 3d"], [13.5, 179.5, 1, "76% Co 3d"], [13.6, 38.7, 1, "74% C 2p"], [13.8, 55.8, 1, "60% C 2p"], [14.1, 40.9, 2, "68% C 2p"], [14.2, 36.0, 1, "69% C 2p, 27% H 1s"], [14.4, 104.0, 1, "40% C 2p, 40% Co 3d"], [14.4, 133.5, 1, "56% Co 3d, 25% C 2p"], [14.5, 58.2, 1, "53% C 2p"], [14.9, 33.7, 1, "70% C 2p"], [15.1, 81.7, 1, "42% C 2p, 26% Co 3d"], [15.5, 31.3, 1, "69% C 2p"], [15.6, 26.3, 1, "69% C 2p, 23% H 1s"], [17.2, 35.2, 2, "61% C 2p, 21% H 1s"], [18.1, 33.2, 2, "52% C 2p, 26% H 1s"], [18.5, 36.7, 2, "51% C 2p, 24% C 2s"], [20.7, 36.9, 2, "38% C 2s, 31% C 2p"], [22.8, 41.9, 4, "54% C 2s, 29% C 2p"], [24.9, 37.4, 2, "60% C 2s, 20% C 2p"], [27.5, 38.6, 2, "65% C 2s, 25% C 2p"], [33.7, 106.8, 2, "95% F 2s"], [68.1, 113.7, 3, "100% Co 3p", "DFT's"], [72.4, 115.4, 3, "100% Co 3p", "DFT's"], [106.4, 59.9, 1, "99% Co 3s", "DFT's"], [110.3, 60.5, 1, "99% Co 3s", "DFT's"], [280.1, 435.5, 14, "99% C 1s", "DFT's"], [671.2, 1012.9, 2, "100% F 1s", "DFT's"]], "BEB_cross_section_Å²": {"10 eV": 0.259, "12 eV": 0.836, "15 eV": 2.61, "20 eV": 6.76, "30 eV": 13.3, "50 eV": 19.2, "70 eV": 20.9, "100 eV": 21.0, "200 eV": 17.7, "500 eV": 11.0, "1000 eV": 6.83}, "its_peak": {"eV": 86, "Å²": 21.2}, "BEB_rate_coefficient_for_Maxwellian_electrons_m³_per_s": {"kT = 2 eV": 5.1e-16, "kT = 3 eV": 3.9e-15, "kT = 5 eV": 2.5e-14, "kT = 10 eV": 1.3e-13}, "agreement": "Its first level, at 8.47 eV, is 1% above ωB97M-V's vertical ionisation energy. Its peak is 15% above that on Hartree–Fock's levels, and its rate at kT = 3 eV is 12% above theirs."}, "in_ωB97M-V": {"dipole_moment_D": 3.24, "mean_polarisability_Å³": 14.8}, "atoms_in_ωB97X-D3(BJ)_Å": "Co 0.000 0.000 0.000; C -0.818 0.623 1.973; C -1.924 0.174 1.196; C -3.109 1.003 0.771; C -3.355 0.986 -0.740; C -1.675 -1.187 0.852; C -0.428 -1.579 1.422; C 0.107 -0.454 2.118; H -0.700 1.629 2.377; H -4.006 0.636 1.300; H -2.952 2.038 1.114; H -3.562 -0.034 -1.101; H -4.219 1.616 -1.005; H -2.474 1.360 -1.287; H -2.327 -1.821 0.250; H 0.025 -2.569 1.354; H 1.042 -0.427 2.678; F 0.373 0.787 -1.562", "notes_on_the_results": {"doubts": ["In ωB97M-V, Co(EtCp)F⁺ at the neutral's structure is a mixture of spins (⟨S²⟩ is 2.61, against 2.00 for a pure triplet), and no energy is corrected for that."]}, "run_times": ["ωB97X-D3(BJ) relaxations of a neutral species, with its vibrations, and its single points in four functionals and with spin–orbit coupling, and its ions at that structure, its Hartree–Fock orbitals and its dipole in small fields, in PySCF (18 atoms): 2,323 s on 8 vCPUs (Intel Xeon).", "ωB97X-D3(BJ) single points of a neutral and its cation, with the neutral's Hartree–Fock orbitals and G0W0 levels, in PySCF (18 atoms): 365 s on 8 vCPUs (Intel Xeon)."]}